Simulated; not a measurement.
{"formula": "LiCa3SbO6", "space_group": "R-3c", "property": "Seebeck coefficient against doping and temperature", "of": {"carriers": "electrons"}, "method": {"name": "Boltzmann equation at a constant relaxation time, on r²SCAN's bands with spin–orbit coupling", "program": "The DFT code and BoltzTraP2 26.3.1", "known_error": "In our only tests with gaps over 1 eV in r²SCAN, on three oxides and TiCoSb, whose gaps reach 2.2 eV, it fell short of all 14 measured coefficients, typically by a third."}, "notes": ["BoltzTraP2 interpolated the bands from 120 k-points that symmetry leaves distinct, and misses further points near the edges by about 3 meV.", "Each mass is that of one parabolic band with as many electrons and the same conductivity or Seebeck coefficient.", "The values without an axis are for grains of all orientations side by side.", "While one sign of carrier conducts, the coefficient depends on how the relaxation time changes with energy, and not on its length. The second set of values has scattering in proportion to the density of states, which in doped crystals missed measurements by more, nearly always falling short, and sometimes had the wrong sign.", "The highest power factor is sought among the dopings of 10¹⁷ to 10²¹ per cm³ that give the coefficient the carriers' own sign, and leave the Fermi level within 0.5 eV of the gap.", "Doping only moves the Fermi level in the static crystal's bands, which is crude at 10²¹ per cm³. Phonon drag and polarons are left out, and whether the crystal can be so doped or so heated isn't calculated.", "The remaining notes are on the crystal's structure and ground state.", "The gap in r²SCAN is typically 20 to 30% too narrow, by our tests."], "caution": "Some of these results are doubtful; see the notes after them.", "values": {"net_doping_per_cm3": [1e+18, 1e+19, 1e+20, 1e+21], "seebeck_coefficient_microvolt_per_K": {"300 K": [-394, -204, -64, null], "600 K": [-484, -289, -118, null], "900 K": [-538, -342, -159, null]}, "seebeck_coefficient_with_scattering_by_density_of_states_microvolt_per_K": {"300 K": [-343, -160, -39, null], "600 K": [-434, -240, -79, null], "900 K": [-485, -289, -112, null]}, "seebeck_coefficient_by_axis_microvolt_per_K": {"a": {"300 K": [-394, -204, -64, null], "600 K": [-484, -289, -118, null], "900 K": [-538, -341, -159, null]}, "c": {"300 K": [-394, -204, -64, null], "600 K": [-485, -290, -118, null], "900 K": [-539, -342, -160, null]}}, "conductivity_over_relaxation_time_1e18_per_ohm_m_s": {"300 K": [0.06, 0.59, 5.6, null], "600 K": [0.057, 0.57, 5.4, null], "900 K": [0.055, 0.55, 5.2, null]}, "conductivity_over_relaxation_time_by_axis_1e18_per_ohm_m_s": {"a": {"300 K": [0.06, 0.59, 5.6, null], "600 K": [0.057, 0.57, 5.4, null], "900 K": [0.055, 0.55, 5.2, null]}, "c": {"300 K": [0.059, 0.59, 5.5, null], "600 K": [0.057, 0.57, 5.4, null], "900 K": [0.055, 0.55, 5.2, null]}}, "fermi_level_above_the_conduction_band_bottom_eV": {"300 K": [-0.05, 0.02, 0.16, null], "600 K": [-0.16, -0.04, 0.15, null], "900 K": [-0.29, -0.11, 0.12, null]}, "conductivity_mass_in_electron_masses": {"300 K": [0.47, 0.48, 0.51, null], "600 K": [0.49, 0.49, 0.52, null], "900 K": [0.51, 0.52, 0.54, null]}, "seebeck_mass_in_electron_masses": {"300 K": [0.46, 0.46, 0.47, null], "600 K": [0.47, 0.47, 0.47, null], "900 K": [0.47, 0.47, 0.48, null]}, "highest_power_factor_over_relaxation_time_1e10_W_per_m_K2_s": {"300 K": 2.8, "600 K": 7.6, "900 K": 13}, "doping_at_that_power_factor_per_cm3": {"300 K": 3e+19, "600 K": 8e+19, "900 K": 1e+20}, "seebeck_coefficient_at_that_power_factor_microvolt_per_K": {"300 K": -130, "600 K": -135, "900 K": -139}, "gap_of_these_bands_eV": 4.47}, "structure": {"cell": {"a": 9.387, "c": 10.824}, "sites": [["Li", "6a", 0, 0, 0.25], ["Ca", "18e", 0.3458, 0, 0.25], ["Sb", "6b", 0, 0, 0], ["O", "36f", 0.0332, 0.1864, 0.3945]], "relaxed_in": "r²SCAN", "starting_structure": "a calculated one from the Materials Cloud three-dimensional crystals database, as copied in the data set Massive Atomic Diversity"}, "ground_state": {"method": "r²SCAN", "program": "dft", "energy_above_hull_meV_per_atom": 0, "magnetic_order": "none"}, "notes_on_the_results": {"notes": ["The bands have a gap of 4.47 eV, against a gap of 4.46 eV without spin–orbit coupling.", "Within 0.3 eV of their bottom, the conduction bands have minima at Γ (one valley).", "A null Seebeck coefficient at one doping is where the Fermi level would lie over 0.5 eV beyond the gap, which wasn't calculated."]}, "run_times": {"this_property": ["r²SCAN+SOC single point with band energies, 3 runs (22 atoms, 54 k-points): from 20 s (bands at 22 k-points) to 63 s (bands at 115 k-points) on 16 vCPUs (AMD EPYC), summing to 1.8 min.", "BoltzTraP2, band interpolation and Boltzmann transport (22 atoms, 18 bands, 120 irreducible k-points): 4 s on 4 vCPUs (AMD EPYC).", "BoltzTraP2, band interpolation and search for valleys (22 atoms, 18 bands, 120 irreducible k-points): 2 s on 4 vCPUs (AMD EPYC).", "Together these used 28 vCPU-minutes."]}}